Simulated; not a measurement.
{"formula": "Li2SrAg2Sb2", "space_group": "R-3m", "property": "relaxed structure and formation energy", "method": {"name": "r²SCAN", "program": "dft", "known_error": "On compounds other than oxides and halides in our tests, it missed measured formation enthalpies by 0.06 eV per atom and volumes by 1.6% on average. Its competing phases and elements may have used any of our builds. Put on one zero, their energies agreed within 0.13 meV per atom in nine of ten, but about one magnetic run in fifty ended in another state."}, "notes": ["A learned potential took the relaxation's first steps, and DFT finished it. No distortion of lower symmetry was looked for, except any that an order of spins or orbitals brings, so the crystal may be unstable against one.", "The values with spin–orbit coupling rest on a further run, with no atom moved. All the others leave it out.", "The hull is built from a list of measured and predicted phases of these elements, in the same method. Most of those were relaxed by a learned potential and then loosely by DFT, which in a few left the potential's cell as it was.", "In our tests the cohesive energies of 22 transition metals missed by 0.4 eV per atom on average, and a compound carries its elements' errors in proportion.", "The formation energy is relative to bcc Li, fcc Sr (ferromagnetic in r²SCAN, unlike the real metal; the moments lower that metal by about 8 meV per Sr atom), fcc Ag and rhombohedral Sb.", "Our list of phases has no other structure of this formula, so none was compared."], "caution": "Some of these results are doubtful; see the notes after them.", "values": {"formation_energy_eV_per_atom": -0.68, "energy_above_hull_meV_per_atom": 0, "cohesive_energy_eV_per_atom": 2.93, "band_gap_eV": 0.0, "states_at_fermi_level_per_eV_per_atom": 0.08, "unenhanced_sommerfeld_coefficient_mJ_per_K2_per_mol_of_atoms": 0.18, "density_g_per_cm3": 5.73, "volume_Å3_per_atom": 23.22, "magnetic_order": "none", "formation_energy_with_spin_orbit_eV_per_atom": -0.68, "band_gap_with_spin_orbit_eV": 0.0, "states_at_fermi_level_with_spin_orbit_per_eV_per_atom": 0.09, "dimensions_of_bonding": 3, "is_polar": false, "nearest_neighbours_Å": {"Ag–Sb": 2.77, "Li–Sb": 2.82, "Sr–Sb": 3.45}, "neighbours": {"Li": "4 Sb (1 at 2.82 and 3 at 3.05 Å), 3 Ag at 2.87 Å, 3 Li at 3.08 Å and 1 Sr at 3.49 Å", "Sr": "6 Sb at 3.45 Å, 2 Li at 3.49 Å and 6 Ag at 3.76 Å", "Ag": "3 Sb at 2.77 Å, 3 Li at 2.87 Å, 1 Ag at 3.25 Å and 3 Sr at 3.76 Å [3 more Li at 3.60 Å]", "Sb": "3 Ag at 2.77 Å, 4 Li (1 at 2.82 and 3 at 3.05 Å) and 3 Sr at 3.45 Å"}, "lowest_mixture_of_other_formulas": [{"formula": "Li2AgSb", "space_group": "F-43m", "share_of_atoms": 0.571, "formation_energy_eV_per_atom": -0.505, "structure_is_from": "the Materials Project"}, {"formula": "SrAgSb", "space_group": "P6_3/mmc", "share_of_atoms": 0.429, "formation_energy_eV_per_atom": -0.879, "structure_is_by_analogy": true}], "energy_above_that_mixture_meV_per_atom": -15}, "structure": {"cell": {"a": 4.721, "c": 25.264}, "sites": [["Li", "6c", 0, 0, 0.1381], ["Sr", "3a", 0, 0, 0], ["Ag", "6c", 0, 0, 0.4358], ["Sb", "6c", 0, 0, 0.2498]], "relaxed_in": "r²SCAN", "before_relaxation": {"source": "a calculated one, made by putting other elements into a structure from the Materials Project or the Crystallography Open Database and relaxing it with the learned potential PET-OMat", "space_group": "R-3m", "cell": {"a": 4.734, "c": 25.427}, "sites": [["Li", "6c", 0, 0, 0.1394], ["Sr", "3a", 0, 0, 0], ["Ag", "6c", 0, 0, 0.4384], ["Sb", "6c", 0, 0, 0.2511]]}}, "notes_on_the_results": {"notes": ["The states at the Fermi level are averaged over about 0.1 eV. Its bands overlap so little that this average may be what gives it most of them, so they and the Sommerfeld coefficient are only rough.", "The relaxed crystal is itself among the listed phases, one from Alexandria.", "No moments survive from a start with parallel spins.", "It has no gap, as the valence and conduction bands overlap, by at least 0.20 eV.", "With spin–orbit coupling it has no gap, as the valence and conduction bands overlap by at least 0.33 eV. Without it there is none, as they overlap by at least 0.20 eV. The two overlaps come from different k-points, so a change in them needn't all be the coupling's.", "Its bands, in r²SCAN, touch or overlap only slightly, and that functional can close a real gap."]}, "run_times": {"relaxation_and_ground_state": ["The learned potential PET-MAD, first guess at the structure, which DFT may not use (7 atoms): 9 s on 4 vCPUs (AMD EPYC).", "r²SCAN single point, 3 runs (7 atoms): from 5 s (242 k-points, light settings) to 22 s (578 k-points) on 4 vCPUs (Intel Xeon), summing to 38 s.", "r²SCAN single point (7 atoms, 242 k-points, spin-polarised, light settings): 3 s on one H100 GPU.", "r²SCAN relaxation (7 atoms, 256 k-points, 5 steps): 20 s on 16 vCPUs (Intel Xeon).", "r²SCAN single point with band energies, 4 runs (7 atoms, 338 k-points): from 6 s (bands at 7 k-points) to 22 s (bands at 154 k-points) on 4 vCPUs, summing to 58 s.", "r²SCAN single point with density of states (7 atoms, 108 k-points, 864-point k-mesh for the density of states): 7 s on 4 vCPUs (Intel Xeon 6975P-C).", "r²SCAN+SOC single point with density of states (7 atoms, 108 k-points, 864-point k-mesh for the density of states): 58 s on 4 vCPUs (Intel Xeon Platinum 8375C).", "r²SCAN+SOC single point with band energies (7 atoms, 108 k-points, bands at 10 k-points): 13 s on 4 vCPUs (Intel Xeon).", "Together these used 18 vCPU-minutes and 3 s of an H100."]}}